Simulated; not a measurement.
{"fragment": "PhEt", "formula": "C8H10", "abbreviations": {"PhEt": "ethylbenzene, C8H10"}, "face": "Mo(321)", "about": "Part of a network of reactions for the thermal atomic layer deposition of Mo on itself. The slab was cut from the crystal at rev-vdW-DF2's lattice (a = 3.149 Å), and is 8.2 Å thick, with its lowest 45% of atoms held. It has narrow (110) terraces, between close-packed steps. In rev-vdW-DF2's tests of this slab with Cl, CO and an adatom, a finer k-mesh than the energies' moved an energy of adsorption by up to 0.02 eV (0.9%), a wider cell (where the site was the same) by 0.010 eV (0.5%), and more held layers by 0.007 eV (0.4%), where the percentages are of those energies' mean size.", "method": "Plane-wave PAW DFT. rev-vdW-DF2 made the structures and vibrations, from starts that learned potentials proposed, and r²SCAN+rVV10, optB88-vdW and RPBE are single points on those structures. optB88-vdW is close kin to rev-vdW-DF2, so their agreement shows little, and RPBE has no dispersion, so it binds large fragments too weakly. A star marks what is adsorbed. Each fragment is alone in its cell on a clean face, where a film that grows is crowded and rough. Energies are electronic, with no zero-point energy unless they say so. The slab is Mo66, with its lowest 30 atoms held, in a cell of 1.11 nm² by 27.5 Å, with a dipole correction. Its k-mesh is 2×2 shifted for structures and 3×3 for energies, which are extrapolated from a Gaussian smearing of 0.2 eV. Each energy had a search for lower electronic states. rev-vdW-DF2's also tested for a magnet, and the other methods have spin only where it found one. Free molecules and solids were relaxed in rev-vdW-DF2 too, in cells and meshes of their own, and each method has one cutoff for them and the slab. Atoms count as bonded within 1.22 times the sum of their covalent radii plus 0.1 Å, and hollows of different stacking aren't told apart. Wavenumbers are with the slab held still, so by the reduced mass the stretch of a bond to one of its atoms is too low, by up to about half where that atom is much the lighter.", "search": "The learned potential PET-MAD relaxed 112 starts, which were made by docking it at random sites. It then tried 96 changes to the lowest. Another learned potential relaxed 144 more starts. DFT relaxed 5 of the proposed structures.", "known_errors": ["Against 9 binding energies of H, O and small molecules on Ru, Rh and Ir, derived from measurements, the mean absolute error was 0.33 eV (29% of the mean size) in rev-vdW-DF2, 0.49 (43%) in r²SCAN+rVV10, 0.33 (29%) in optB88-vdW and 0.29 (25%) in RPBE. In rev-vdW-DF2, all of them were too strong. RPBE's error is mostly that of NH₃ and two alkanes, which it binds too weakly or not at all. In rev-vdW-DF2, 7 differences between them of over 0.2 eV (0.61 on average) were 25% off, and 100% had the right sign. So rev-vdW-DF2 missed our pass mark (0.2 eV and 25%, with differences under 50% off and 85% right in sign). Trends between faces are barely tested. No measured case had a halogen, a precursor or a large ligand, or was on Mo or a compound.", "A random 75 early fragments were searched again, about three times as hard and from another seed. In rev-vdW-DF2 that found a state over 0.1 eV lower (3% of a mean formation energy) in 6 of them, by at most 0.8 eV. The larger ones among them had had about 50 to 65 starts on PET-MAD, where later ones have 112."], "first_starts_that_became_something_else_on_PET-MAD": {"cyclo[C(CH2CH3)CHCCHCHCH]* + H*": 3, "cyclo[C(CH2CH3)CCHCHCHCH]* + H*": 2, "cyclo[C(CH2CH3)CHCCCHCH]* + 2 H*": 1}, "adsorption_energy_eV": {"reaction": "PhEt(g) → PhEt*", "rev-vdW-DF2": -2.62, "r²SCAN+rVV10": -3.01, "optB88-vdW": -2.41, "RPBE": -0.84, "range": "2.17 eV, 98% of their mean size (0.60 eV without RPBE)", "signs": "agree"}, "formation_energy_eV": {"reaction": "8 CH4(g) → PhEt* + 11 H2(g)", "rev-vdW-DF2": 4.88, "r²SCAN+rVV10": 5.57, "optB88-vdW": 5.0, "RPBE": 7.65, "range": "2.77 eV, 48% of their mean size (0.69 eV without RPBE)", "signs": "agree"}, "desorption": {"about": "Whole, by detailed balance with an ideal gas, assuming that every collision sticks with no barrier, on 15 sites a nm². It may react sooner. The adsorbate's atoms vibrate harmonically on a rigid slab, with imaginary modes and those under 50 cm⁻¹ raised to that, which understates the entropy of what is loosely bound.", "°C": [200, 300, 400], "rev-vdW-DF2_zero_point_change_on_adsorbing_eV": -0.12, "free_energy_of_adsorption_at_10_Pa_eV": {"rev-vdW-DF2": [-1.3, -1.01, -0.72], "r²SCAN+rVV10": [-1.69, -1.39, -1.1], "optB88-vdW": [-1.09, -0.8, -0.51], "RPBE": [0.48, 0.78, 1.06]}, "log10_rate_constant_per_s": {"rev-vdW-DF2": [-10.0, -5.0, -1.6], "r²SCAN+rVV10": [-14.1, -8.4, -4.5], "optB88-vdW": [-7.8, -3.2, 0.0], "RPBE": [9.0, 10.7, 11.8], "range": [23.1, 19.1, 16.3], "range_without_RPBE": [6.3, 5.2, 4.5]}}, "in_rev-vdW-DF2": {"bonded": "C to 1 Mo (×3); H to 1 Mo; C to 2 Mo (×4)", "bonds_to_the_slab_Å": {"C5–Mo(s)": [2.62], "H7–Mo(s)": [2.11], "C8–Mo(s)": [2.37, 2.47], "C9–Mo(s)": [2.22], "C11–Mo(s)": [2.41, 2.67], "C13–Mo(s)": [2.23], "C15–Mo(s)": [2.44, 2.52], "C17–Mo(s)": [2.39, 2.5]}, "own_bonds_Å": {"C1–C5": 1.53, "C5–H7": 1.15, "C5–C8": 1.52, "C8–C9": 1.44, "C9–C11": 1.44, "C11–C13": 1.47, "C13–C15": 1.45, "C8–C17": 1.49, "C15–C17": 1.49}, "bader_charge_e": -1.09, "bader_charges_e": {"C1": 0.04, "C5": 0.01, "C8": -0.21, "C9": -0.18, "C11": -0.21, "C13": -0.19, "C15": -0.22, "C17": -0.26}, "work_function_eV": {"clean": 4.45, "with_it": 3.67}, "d_band_centre_of_the_bonded_atoms_when_clean_eV": -0.17, "largest_move_of_a_slab_atom_Å": 0.18, "wavenumbers_cm-1": "61 70 99 137 170 210 219 264 277 357 412 434 468 486 549 606 660 692 707 730 779 819 839 862 923 944 959 1033 1035 1065 1099 1124 1207 1254 1277 1296 1326 1334 1340 1358 1389 1434 1442 1468 2412 2868 2947 2972 3015 3018 3023 3043 3053 3057", "poses_and_their_eV_above_it_on_the_structures_mesh": [["C to 1 Mo (×3); H to 1 Mo; C to 2 Mo (×4)", 0.0], ["C to 1 Mo (×2); C to 2 Mo (×4)", 0.03], ["C to 1 Mo (×2); C to 2 Mo (×4)", 0.09], ["C to 1 Mo (×2); C to 2 Mo (×4)", 0.11]], "structure_Å": "C1 0.00 0.00 3.98; H2 -0.06 1.01 4.39; H3 -1.02 -0.38 3.85; H4 0.52 -0.64 4.70; C5 0.76 0.02 2.65; H6 1.75 0.48 2.76; H7 0.18 0.76 1.99; C8 0.92 -1.35 2.00; C9 2.15 -2.07 2.23; H10 2.99 -1.55 2.70; C11 2.27 -3.46 1.88; H12 3.16 -3.99 2.26; C13 1.07 -4.26 1.65; H14 1.04 -5.28 2.04; C15 -0.18 -3.57 1.43; H16 -1.09 -4.15 1.64; C17 -0.31 -2.10 1.63; H18 -1.23 -1.81 2.13; Mo(s) 0.13 -0.17 0.10; Mo(s) 2.28 -1.92 0.02; Mo(s) 4.14 -3.92 0.03; Mo(s) 1.10 -4.39 -0.58; Mo(s) -0.76 -2.49 -0.69"}, "run_times": ["a search for a fragment's poses with the learned potential PET-MAD (84 atoms): 552 s on 16 vCPUs (AMD EPYC).", "relaxations with a learned potential, and not DFT (84 atoms): 29 s on one shared H100.", "rev-vdW-DF2 relaxation of a slab, 6 runs (66 to 84 atoms): 29 to 354 s each on 16 vCPUs (AMD EPYC, Intel Xeon).", "rev-vdW-DF2 single point on a slab, with a search for lower electronic states, 4 runs (66 to 84 atoms): 27 to 682 s each on 16 vCPUs (AMD EPYC, Intel Xeon).", "r²SCAN+rVV10 single point on a slab, with a search for lower electronic states, 2 runs (66 to 84 atoms): 176 to 185 s each on 16 vCPUs (AMD EPYC).", "optB88-vdW single point on a slab, with a search for lower electronic states, 2 runs (66 to 84 atoms): 40 to 80 s each on 16 vCPUs (AMD EPYC).", "RPBE single point on a slab, with a search for lower electronic states, 2 runs (66 to 84 atoms): 35 to 82 s each on 16 vCPUs (AMD EPYC).", "rev-vdW-DF2 force constants of an adsorbate by finite differences in the DFT code, 3 runs (84 atoms): 734 to 2,608 s each on 16 vCPUs (AMD EPYC, Intel Xeon)."]}